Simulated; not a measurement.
{"formula": "KAcCr2O8", "space_group": "P-3m1", "property": "orbital make-up of the electronic states", "method": {"name": "r²SCAN, with Löwdin's projections of the states", "program": "our DFT code", "known_error": "In our tests on 61 crystals, our DFT code and VASP agreed within 0.05 eV on a centre and 1 point on a share nine times in ten, but another choice of orbitals often changes a share by 10 to 60% of itself, and typically moves a centre by 0.1 eV, or by 0.3 for an early metal's d and 0.7 for a metal's p."}, "notes": ["Our DFT code projects the states on free atoms' orbitals, made orthogonal by Löwdin's method, and our own script averages over energy, so counts and shares are approximate.", "A shell's centre is the mean energy of the middle 80% of its filled states, over all its element's atoms, and its marks are the means around their 10% and 90% points. Its count includes its share of the bonds, so a formally empty shell has one too.", "What a shell has below the lowest energy that is counted, as in the 2s bands of N, O and F, is left out, so its count can be short.", "Energies are from the valence-band top, and states are counted down to −12 eV, or −17 for K 3p. A shell may have gaps between its marks, so its centre is a mean and needn't be a level. Weight in a distant band can pull a mark far out, and the centre too.", "The shares of the highest filled and the lowest empty state are means over any states that are degenerate with them. Those within 0.3 eV can differ, since a flatter band nearby can outweigh that state.", "The rest of the states lies in shells that aren't named, such as most elements' outer s, or in no orbital, as between the atoms. Most metals' empty p shells aren't projected on, so their neighbours' counts and shares take in part of that weight.", "The d shell of Ac is wide enough to take in part of the neighbours' states, so its weight in the filled states can be too high.", "The f shell of Ac is empty in the free atom, so its count is mixed in from other states, and its weight in the filled states depends much on the projection.", "The values leave out spin–orbit coupling.", "The remaining notes are on the crystal's structure and ground state.", "In a chromate or an alkali metal's vanadate, the gap in r²SCAN can be too wide, as four were by 15 to 23% in our tests."], "values": {"filled_shells": {"K 3p": {"electrons_per_atom": 6.0, "centre_eV": -10.85, "lower_mark_eV": -10.9, "upper_mark_eV": -10.8}, "Cr 3d": {"electrons_per_atom": 3.9, "centre_eV": -3.31, "lower_mark_eV": -3.8, "upper_mark_eV": -2.9}, "Ac 6d": {"electrons_per_atom": 0.9, "centre_eV": -2.48, "lower_mark_eV": -3.8, "upper_mark_eV": -0.5}, "Ac 5f": {"electrons_per_atom": 0.4, "centre_eV": -1.78, "lower_mark_eV": -3.7, "upper_mark_eV": -0.3}, "O 2p": {"electrons_per_atom": 4.7, "centre_eV": -1.72, "lower_mark_eV": -3.6, "upper_mark_eV": -0.2}}, "shares_within_0.3_eV_of_the_valence_band_top_percent": {"O 2p": 97, "Ac 5f": 1, "Ac 6d": 1, "the rest": 1}, "shares_within_0.3_eV_of_the_conduction_band_bottom_percent": {"Cr 3d": 53, "O 2p": 36, "Ac 6d": 5, "Ac 5f": 1, "the rest": 5}, "shares_of_the_highest_filled_state_percent": {"O 2p": 100}, "shares_of_the_lowest_empty_state_percent": {"Cr 3d": 54, "O 2p": 31, "Ac 6d": 11, "the rest": 4}}, "structure": {"cell": {"a": 5.882, "c": 7.774}, "sites": [["K", "1a", 0, 0, 0], ["Cr", "2d", "1/3", "2/3", 0.2146], ["Ac", "1b", 0, 0, 0.5], ["O", "2d", "1/3", "2/3", 0.0099], ["O", "6i", 0.1801, 0.8199, 0.2863]], "relaxed_in": "r²SCAN", "starting_structure": "a calculated one from the Alexandria database"}, "ground_state": {"method": "r²SCAN", "program": "our DFT code", "energy_above_hull_meV_per_atom": 30, "magnetic_order": "none"}, "notes_on_the_results": {"notes": ["The highest energy at which K 3p holds most of the states is −10.78 eV, and the next band begins 6.80 eV above that."]}, "run_times": {"this_property": ["Our DFT code, r²SCAN single point with density of states (12 atoms, 100 k-points, 847-point k-mesh for the density of states): 16 s on 16 vCPUs (AMD EPYC)."]}}